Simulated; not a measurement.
{"formula": "Au2SbS2", "space_group": "C2/m", "property": "Seebeck coefficient against doping and temperature", "of": {"carriers": "electrons"}, "method": {"name": "Boltzmann equation at a constant relaxation time, on HSE06's bands with spin–orbit coupling, as our own script fitted them to its levels and r²SCAN's", "program": "The DFT code and BoltzTraP2 26.3.1", "known_error": "In our tests on 16 doped crystals with gaps under 1 eV in r²SCAN, it missed 66 measured coefficients by 20 μV/K in the median, and nine in ten by under 70."}, "notes": ["BoltzTraP2 interpolated the bands from 753 k-points that symmetry leaves distinct, and misses further points near the edges by about 1 meV.", "Each mass is that of one parabolic band with as many electrons and the same conductivity or Seebeck coefficient. Those are of the electrons alone, and count the undoped crystal's own among them.", "While one sign of carrier conducts, the coefficient depends on how the relaxation time changes with energy, and not on its length. The second set of values has scattering in proportion to the density of states, which in doped crystals missed measurements by more, nearly always falling short, and sometimes had the wrong sign.", "The highest power factor is sought among the dopings of 10¹⁷ to 10²¹ per cm³ that give the coefficient the carriers' own sign, and leave the Fermi level within 0.5 eV of the gap.", "Doping only moves the Fermi level in the static crystal's bands, which is crude at 10²¹ per cm³. Phonon drag and polarons are left out, and whether the crystal can be so doped or so heated isn't calculated.", "The remaining notes are on the crystal's structure and ground state.", "Without spin–orbit coupling, a narrow gap in r²SCAN+rVV10 of a compound of Sb, Te, Hg or Tl can be too wide as well as too narrow."], "caution": "Some of these results are doubtful; see the notes after them.", "values": {"net_doping_per_cm3": [1e+18, 1e+19, 1e+20, 1e+21], "seebeck_coefficient_microvolt_per_K": {"300 K": [-484, -286, -98, null], "600 K": [-548, -349, -155, null], "900 K": [-581, -387, -191, -50]}, "seebeck_coefficient_with_scattering_by_density_of_states_microvolt_per_K": {"300 K": [-472, -276, -92, null], "600 K": [-538, -340, -145, null], "900 K": [-570, -374, -177, 4]}, "seebeck_coefficient_by_axis_microvolt_per_K": {"best conducting": {"300 K": [-485, -287, -99, null], "600 K": [-549, -351, -156, null], "900 K": [-584, -389, -193, -43]}, "second": {"300 K": [-481, -283, -94, null], "600 K": [-541, -343, -147, null], "900 K": [-573, -379, -183, -75]}, "third": {"300 K": [-457, -261, -85, null], "600 K": [-529, -331, -142, null], "900 K": [-367, -394, -214, -207]}}, "conductivity_over_relaxation_time_1e18_per_ohm_m_s": {"300 K": [0.09, 0.89, 8.7, null], "600 K": [0.086, 0.86, 8.4, null], "900 K": [0.085, 0.83, 8.2, 66]}, "conductivity_over_relaxation_time_by_axis_1e18_per_ohm_m_s": {"best conducting": {"300 K": [0.21, 2.1, 21, null], "600 K": [0.21, 2.1, 21, null], "900 K": [0.21, 2.0, 20, 160]}, "second": {"300 K": [0.053, 0.53, 5.0, null], "600 K": [0.049, 0.49, 4.7, null], "900 K": [0.047, 0.46, 4.4, 34]}, "third": {"300 K": [0.00099, 0.0096, 0.076, null], "600 K": [0.0008, 0.0079, 0.07, null], "900 K": [0.00086, 0.0073, 0.07, 2.1]}}, "undoped_seebeck_coefficient_microvolt_per_K": {"600 K": -690, "900 K": -502}, "undoped_seebeck_coefficient_with_scattering_by_density_of_states_microvolt_per_K": {"600 K": -929, "900 K": -699}, "undoped_seebeck_coefficient_by_axis_microvolt_per_K": {"best conducting": {"600 K": -816, "900 K": -578}, "second": {"600 K": -676, "900 K": -459}, "third": {"600 K": 1101, "900 K": 807}}, "undoped_conductivity_over_relaxation_time_1e18_per_ohm_m_s": {"600 K": 0.00012, "900 K": 0.01}, "undoped_conductivity_over_relaxation_time_by_axis_1e18_per_ohm_m_s": {"best conducting": {"600 K": 0.00027, "900 K": 0.024}, "second": {"600 K": 6.8e-05, "900 K": 0.0058}, "third": {"600 K": 1.8e-05, "900 K": 0.0012}}, "undoped_carriers_of_each_sign_per_cm3": {"600 K": 1100000000000000.0, "900 K": 1e+17}, "fermi_level_above_the_conduction_band_bottom_eV": {"300 K": [-0.09, -0.03, 0.07, null], "600 K": [-0.22, -0.1, 0.05, null], "900 K": [-0.37, -0.19, 0.02, 0.5]}, "conductivity_mass_in_electron_masses": {"300 K": [0.31, 0.32, 0.33, null], "600 K": [0.33, 0.33, 0.33, null], "900 K": [0.34, 0.34, 0.34, 0.43]}, "seebeck_mass_in_electron_masses": {"300 K": [0.93, 0.91, 0.76, null], "600 K": [0.76, 0.75, 0.69, null], "900 K": [0.68, 0.68, 0.64, 0.56]}, "highest_power_factor_over_relaxation_time_1e10_W_per_m_K2_s": {"300 K": 10, "600 K": 20, "900 K": 31}, "doping_at_that_power_factor_per_cm3": {"300 K": 4e+19, "600 K": 9e+19, "900 K": 1e+20}, "seebeck_coefficient_at_that_power_factor_microvolt_per_K": {"300 K": -166, "600 K": -167, "900 K": -166}, "gap_of_these_bands_eV": 1.18}, "structure": {"cell": {"a": 6.506, "b": 14.528, "c": 5.139, "beta": 94.18}, "sites": [["Au", "4e", 0.25, 0.25, 0], ["Au", "4h", 0, 0.1323, 0.5], ["Sb", "4i", 0.2101, 0, 0.9407], ["S", "8j", 0.2046, 0.3746, 0.7256]], "relaxed_in": "r²SCAN+rVV10", "starting_structure": "a calculated one, made by putting other elements into a structure from the Materials Project or the Crystallography Open Database and relaxing it with the learned potential PET-OMat"}, "ground_state": {"method": "r²SCAN+rVV10", "program": "dft", "energy_above_hull_meV_per_atom": 34, "magnetic_order": "none"}, "notes_on_the_results": {"notes": ["The bands are r²SCAN's, corrected by a fit to HSE06's own levels at 39 k-points. Near the edges the fit misses a point that is left out of it by about 6 meV, on average.", "The bands have a gap of 1.18 eV, against a gap of 0.72 eV in r²SCAN with spin–orbit coupling.", "Within 0.3 eV of their bottom, the conduction bands have minima at the zone-boundary point k = (0.5, 0.5, −0.5) (one valley). Here k is in the reciprocal axes of the conventional cell. Valleys with a barrier of under 15 meV between them count as one.", "The undoped values hang on the gap, and the coefficient above all on the assumption that electrons and holes have the same relaxation time. At 600 K they hold only for a perfect crystal, since a real one's defects can outnumber so few carriers. At 600 K the coefficient can be tens of μV/K off, since the sums count no state over 18 kT from the Fermi level. At 300 K the gap is too wide for the sums to give them.", "A null Seebeck coefficient at one doping is where the Fermi level would lie over 0.5 eV beyond the gap, which wasn't calculated.", "The values without an axis are for grains of all orientations side by side. In so low a symmetry the axes are the conductivity's principal ones, which are found anew at each doping and temperature. It can conduct under 5% as well along the third as it does at best, so the coefficient there is of little use, and a few carriers of the other sign can set it."]}, "run_times": {"this_property": ["r²SCAN single point, 2 runs (10 atoms): 7 s (45 k-points) and 16 s (162 k-points) on 4 vCPUs (AMD EPYC).", "r²SCAN single point with band energies (10 atoms, 90 k-points, bands at 170 k-points): 16 s on 16 vCPUs (AMD EPYC).", "r²SCAN single point with band energies, 3 runs (10 atoms, 90 k-points): from 12 s (bands at 15 k-points) to 17 s (bands at 45 k-points) on 4 vCPUs (AMD EPYC), summing to 43 s.", "r²SCAN+SOC single point with band energies, 13 runs (10 atoms, 72 k-points): from 9 s (bands at 23 k-points) to 41 s (bands at 87 k-points) on 16 vCPUs, summing to 5.3 min.", "Gaussian-process model of a hybrid's correction to the bands, 3 runs: 2 to 3 s each on 4 vCPUs (AMD EPYC), summing to 7 s.", "HSE06+SOC single point with band energies, 2 runs (10 atoms, 20 k-points, light settings): 2.0 min (bands at 12 k-points) and 2.2 min (bands at 18 k-points) on 16 vCPUs (Intel Xeon).", "BoltzTraP2, band interpolation and Boltzmann transport (10 atoms, 6 bands, 753 irreducible k-points): 24 s on 4 vCPUs (AMD EPYC).", "BoltzTraP2, band interpolation and search for valleys (10 atoms, 6 bands, 753 irreducible k-points): 21 s on 4 vCPUs (AMD EPYC).", "Together these used 2.8 vCPU-hours."]}}